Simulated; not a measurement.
{"formula": "NbNi3Si2", "space_group": "C2/m", "property": "electric field gradients and quadrupole couplings", "method": {"name": "r²SCAN", "program": "our DFT code", "known_error": "In our tests on 74 crystals, 83 quadrupole couplings of various elements lay typically 10% from the measured ones, and within 25% four times in five, though small ones can be far off."}, "notes": ["The gradients are for atoms at rest. Vzz is the tensor's principal value of largest size. A coupling is the size of eQVzz/h, for the isotope's tabulated quadrupole moment Q (Stone, IAEA, INDC(NDS)-0833, 2021). A site's number counts its element's sites in the structure's order."], "caution": "Some of these results are doubtful; see the notes after them.", "structure": {"cell": {"a": 14.786, "b": 3.6, "c": 8.818, "beta": 108.13}, "sites": [["Nb", "2a", 0, 0, 0], ["Nb", "4i", 0.1505, 0, 0.6958], ["Ni", "2d", 0, 0.5, 0.5], ["Ni", "4i", 0.0398, 0, 0.3418], ["Ni", "4i", 0.2147, 0, 0.3945], ["Ni", "4i", 0.3175, 0, 0.0298], ["Ni", "4i", 0.3784, 0, 0.7984], ["Si", "4i", 0.1976, 0, 0.1341], ["Si", "4i", 0.3615, 0, 0.5402], ["Si", "4i", 0.4622, 0, 0.2083]], "relaxed_in": "r²SCAN", "starting_structure": "a calculated one from the Alexandria database"}, "values": {"sites": {"Nb1": {"Vzz_1e21_V_per_m2": 9.6, "asymmetry": 0.38, "Vzz_axis": "at 54° to its shortest bond (to Si)", "isotope": "93Nb", "quadrupole_coupling_size_MHz": 74.3, "highest_NQR_line_MHz": 12.2}, "Nb2": {"Vzz_1e21_V_per_m2": 1.72, "asymmetry": 0.33, "Vzz_axis": "at 43° to its shortest bond (to Si)", "isotope": "93Nb", "quadrupole_coupling_size_MHz": 13.3, "highest_NQR_line_MHz": 2.2}, "Ni1": {"Vzz_1e21_V_per_m2": -4.6, "asymmetry": 0.45, "isotope": "61Ni", "quadrupole_coupling_size_MHz": 18.0, "highest_NQR_line_MHz": 9.31}, "Ni2": {"Vzz_1e21_V_per_m2": -2.33, "asymmetry": 0.03, "isotope": "61Ni", "quadrupole_coupling_size_MHz": 9.12, "highest_NQR_line_MHz": 4.56}, "Ni3": {"Vzz_1e21_V_per_m2": 1.7, "asymmetry": 0.4, "isotope": "61Ni", "quadrupole_coupling_size_MHz": 6.64, "highest_NQR_line_MHz": 3.41}, "Ni4": {"Vzz_1e21_V_per_m2": 2.14, "asymmetry": 0.16, "isotope": "61Ni", "quadrupole_coupling_size_MHz": 8.38, "highest_NQR_line_MHz": 4.21}, "Ni5": {"Vzz_1e21_V_per_m2": -1.39, "asymmetry": 0.14, "isotope": "61Ni", "quadrupole_coupling_size_MHz": 5.43, "highest_NQR_line_MHz": 2.72}, "Si1": {"Vzz_1e21_V_per_m2": 2.29, "asymmetry": 0.16}, "Si2": {"Vzz_1e21_V_per_m2": -1.08, "asymmetry": 0.35}, "Si3": {"Vzz_1e21_V_per_m2": 1.24, "asymmetry": 0.87}}}, "ground_state": {"method": "r²SCAN", "program": "our DFT code", "energy_above_hull_meV_per_atom": 86, "magnetic_order": "none"}, "notes_on_the_results": {"notes": ["By Löwdin's projections, Nb1's d orbitals hold 4.42 electrons, and dxy + dx²−y² − (dxz + dyz)/2 − dz² is +0.18, with z along the axis of Vzz; Nb2's d orbitals hold 4.42 electrons, and dxy + dx²−y² − (dxz + dyz)/2 − dz² is +0.03, with z along the axis of Vzz. These counts move charge from anions to cations, so they compare only between sites with like neighbours, and to about 0.03 electron. A positive imbalance makes Vzz more positive, but uneven p orbitals, which aren't counted, often outweigh it.", "The gradient at Ni1, Ni2, Ni3, Ni4 and Ni5 is less sure than the known error says. In our repeats of gradients over 0.3 × 10²¹ V/m² that passed our other checks, our DFT code's and VASP's sizes differed by over a quarter at 17 of 48 sites of Ni and 12 of 44 of Ir, against 4% of all others.", "At Ni1, Ni2, Ni3, Ni4, Ni5, Si1, Si2 and Si3, a coarser mesh of k-points may change the gradient by up to a quarter, or by 0.04 × 10²¹ V/m² where it is small.", "Where the asymmetry is near 1, Vzz's sign and axis say little."]}, "run_times": {"this_property": ["Our DFT code, r²SCAN single point with electric field gradients, 2 runs (18 atoms): 29 s (450 k-points) and 57 s (972 k-points) on 16 vCPUs (Intel Xeon).", "Our DFT code, r²SCAN single point (18 atoms, 450 k-points): 46 s on 16 vCPUs (Intel Xeon).", "Together these used 35 vCPU-minutes."]}}